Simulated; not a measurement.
{"formula": "LaCuO2", "space_group": "R-3m", "property": "a first look at the phonon spectrum and its stability", "method": {"name": "harmonic phonons in a learned potential, starting from the crystal as relaxed in r²SCAN", "program": "the learned potential PET-MAD", "settings": {"potential": "PET-MAD"}, "run_in": "PET-MAD", "by_quantity": ["standard entropy: PET-MAD, harmonic, on a structure that the potential relaxed and DFT didn't, at 298 K", "heat capacity: PET-MAD, harmonic, at constant volume, on a structure that the potential relaxed and DFT didn't, at 298 K", "highest phonon at Γ without LO–TO splitting: PET-MAD, harmonic, on a structure that the potential relaxed and DFT didn't"], "in_general": "The potential, and not DFT, relaxes the crystal. Force constants come from moving each atom in a supercell. A potential has no electric fields or spins, so the LO–TO splitting is missing. In PET-MAD, 14 of 217 non-magnetic crystals known at room temperature have imaginary modes, and nine in ten of the stable ones' entropies lie within 8% of measured ones (CRC Handbook; Robie and Hemingway, 1995). The potential gives the forces, and no DFT is run. Our own scripts relax the crystal, and find the force constants and frequencies at the calculated wavevectors. phonopy interpolates, and the scripts sum over its modes."}, "notes": ["Harmonic phonons in the learned potential PET-MAD, which learned r²SCAN, from moving each atom in a supercell at least 14 Å across. The potential itself relaxed the crystal, to 17.94 Å³ per atom, and every value here is for that structure, which DFT didn't relax. The potential has no electric fields, so a polar insulator's LO–TO splitting is missing, and the top of its spectrum may be too low.", "Dispersion: every mode's frequency in cm⁻¹ along three lines from Γ, in the reciprocal axes of the conventional cell, up to the wave that doubles the primitive cell. A point with * is interpolated."], "structure": {"cell": {"a": 3.852, "c": 16.89}, "sites": [["La", "3a", 0, 0, 0], ["Cu", "3b", 0, 0, 0.5], ["O", "6c", 0, 0, 0.3937]], "relaxed_in": "r²SCAN", "starting_structure": "a measured one from the Crystallography Open Database"}, "values": {"has_no_imaginary_phonon_by_a_learned_potential": true, "lowest_optical_phonon_at_Γ_(negative_if_imaginary)_by_a_learned_potential_in_cm⁻¹": 112, "highest_phonon_at_Γ_without_the_LO_shift_by_a_learned_potential_in_cm⁻¹": 651, "lowest_phonon_among_the_waves_that_double_the_cell_(negative_if_imaginary)_by_a_learned_potential_in_cm⁻¹": 31, "most_imaginary_phonon_(negative_or_0_if_there_is_none)_by_a_learned_potential_in_cm⁻¹": 0, "top_of_the_phonon_spectrum_by_a_learned_potential_in_cm⁻¹": 703, "mean_phonon_frequency_by_a_learned_potential_in_cm⁻¹": 269, "ratio_of_the_lowest_phonon_gap's_upper_edge_to_its_lower_(1_if_there_is_no_gap)_by_a_learned_potential": 1.14, "zero-point_energy_by_a_learned_potential_in_meV_per_atom": 49.9, "vibrational_entropy_at_298_K_by_a_learned_potential_in_J/(K·mol_of_atoms)": 27.6, "harmonic_heat_capacity_at_298_K_by_a_learned_potential_in_J/(K·mol_of_atoms)": 21.0}, "notes_on_the_results": {"notes": ["Stability: no mode is imaginary at the wavevectors that were calculated, and the interpolation finds none between them, though it can miss a weak instability to a uniform strain.", "At Γ the optical modes are at 112 (×2), 187, 279 (×2), 305 (×2), 609 and 651 cm⁻¹. The whole spectrum's top is 703 cm⁻¹.", "On the zone's boundary, where a wave doubles the cell, the lowest mode at each point is 31 cm⁻¹ at q = (0, 0, 3/2), 36 cm⁻¹ at q = (0, 1/2, 1) and 71 cm⁻¹ at q = (1/2, 0, 1/2). The softest has 82% of its kinetic energy on La and 18% on O, and moves the atoms mostly perpendicular to c. Here q is in the reciprocal axes of the conventional cell.", "Branches, with each element's share of their kinetic energy: 6 from 0 to 213 cm⁻¹ (48% La, 45% Cu); 4 from 242 to 437 cm⁻¹ (95% O); 2 from 609 to 703 cm⁻¹ (87% O, 13% Cu). The widest gap between them spans 172 cm⁻¹. The lowest gap runs from 213 to 242 cm⁻¹, and the frequency of its upper edge is 1.14 times that of its lower edge.", "The mean frequency is 269 cm⁻¹. By element it is 126 for La, 163 for Cu and 393 for O. At 298 K the root-mean-square displacement along one axis, averaged over all directions, is 0.099 Å for La, 0.113 Å for Cu and 0.102 Å for O.", "The zero-point energy is 49.9 meV per atom, and the vibrational free energy, with it, is 6 meV per atom at 298 K, −107 at 600 K and −315 at 1000 K. At 298 K the entropy is 27.6 and the heat capacity at constant volume 21.0 J/(K·mol of atoms), which is 84% of 3R. These leave out anharmonicity, thermal expansion and any part of the electrons or spins.", "Along (ζ, 0, 0), ζ = 0: 0 (×3), 112 (×2), 187, 279 (×2), 305 (×2), 609, 651; ζ = 3/8*: 49, 83, 100, 115, 161, 194, 275, 284, 300, 437, 616, 624; ζ = 3/4: 74, 77, 103, 109, 137, 179, 256, 296, 321, 385, 618, 662; ζ = 9/8*: 45, 70, 104, 108, 112, 184, 249, 307, 323, 323, 626, 683; ζ = 3/2: 36, 86, 103, 119, 143, 213, 273, 298, 306, 418, 614, 630.", "Along (ζ, ζ, 0), ζ = 0: as above; ζ = 1/6*: 33, 77, 98, 118, 162, 173, 280, 298, 298, 421, 618, 625; ζ = 1/4: 51, 96, 101, 131, 165, 189, 261, 293, 299, 433, 614, 623; ζ = 1/3*: 48, 100, 101, 138, 175, 183, 252, 291, 301, 432, 610, 627; ζ = 1/2: 36, 86, 103, 119, 143, 213, 273, 298, 306, 418, 614, 630.", "Along (0, 0, ζ), ζ = 0: as above; ζ = 3/8*: 11 (×2), 47, 111 (×2), 189, 270 (×2), 312 (×2), 612, 660; ζ = 3/4*: 22 (×2), 89, 109 (×2), 192, 257 (×2), 322 (×2), 621, 679; ζ = 9/8*: 29 (×2), 106 (×2), 120, 190, 246 (×2), 328 (×2), 632, 697; ζ = 3/2: 31 (×2), 105 (×2), 134, 187, 242 (×2), 331 (×2), 637, 703."]}, "run_times": {"this_calculation": ["The learned potential PET-MAD, relaxation, and finite-displacement phonons in a supercell (128 atoms, 24 displacements): 14 s on 4 vCPUs (AMD EPYC).", "phonopy, phonon spectrum and thermal properties from given force constants (4 atoms): 2 s on 4 vCPUs (AMD EPYC).", "phonopy, phonon dispersion from given force constants (4 atoms): 1 s on 4 vCPUs (AMD EPYC).", "Together these used 68 vCPU-seconds."]}}